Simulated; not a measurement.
{"step": "Ru(Me-amd)(CO)2* → Ru(Me-amd)(CO)* + CO*", "abbreviations": {"Me-amd": "N,N'-dimethylacetamidinate, C4H9N2"}, "face": "Ru(10-11)", "about": "Part of a network of reactions for the thermal atomic layer deposition of Ru on itself. The slab was cut from the crystal at rev-vdW-DF2's lattice (a = 2.711, c = 4.276 Å), and is 6.5 Å thick, with its lowest 50% of atoms held. In rev-vdW-DF2 its surface energy is 10% above that of the lowest face that was tried, (0001). In rev-vdW-DF2's tests of this slab with Cl, CO and an adatom, a finer k-mesh than the energies' moved an energy of adsorption by up to 0.02 eV (1.0%), a wider cell (where the site was the same) by 0.008 eV (0.4%), and more held layers by 0.09 eV (4.8%), where the percentages are of those energies' mean size.", "method": "Plane-wave PAW DFT in our DFT code. rev-vdW-DF2 made the structures and vibrations, from starts that learned potentials proposed, and r²SCAN+rVV10, optB88-vdW and RPBE are single points on those structures. optB88-vdW is close kin to rev-vdW-DF2, so their agreement shows little, and RPBE has no dispersion, so it binds large fragments too weakly. A star marks what is adsorbed. Each fragment is alone in its cell on a clean face, where a film that grows is crowded and rough. Energies are electronic, with no zero-point energy unless they say so. The slab is Ru96, with its lowest 48 atoms held, in a cell of 1.59 nm² by 22.5 Å, with a dipole correction. Its k-mesh is 2×2 shifted for structures and 2×2 shifted for energies, which are extrapolated from a Gaussian smearing of 0.2 eV. Each energy had a search for lower electronic states. rev-vdW-DF2's also tested for a magnet, and the other methods have spin only where it found one. Wavenumbers are with the slab held still, so by the reduced mass the stretch of a bond to one of its atoms is too low, by up to about half where that atom is much the lighter. Reactants and products are each at their lowest found, and apart, from runs that aren't among those timed here. Atoms count as bonded within 1.22 times the sum of their covalent radii plus 0.1 Å, and hollows of different stacking aren't told apart.", "search": "The learned potential PET-MAD began 18 scans and 40 guesses with the bonds half made, and refined the lowest, which it also tried at 24 other places. Another learned potential climbed from 32 copies of the lowest tops. DFT tried 4 of the lowest paths, and a lower one may exist. Moves between sites and conformers are taken to be faster than the step. One calculator jumped between all these structures, which is the likely cause of any warning on its trajectory's energy.", "known_errors": ["Against 15 barriers of small molecules on Ru, Rh, Ir and NiAl, derived from measurements (three are those of functionals that match molecular beams, one of them RPBE), the mean absolute error was 0.41 eV (46% of the mean size) in rev-vdW-DF2, 0.50 (55%) in r²SCAN+rVV10, 0.35 (39%) in optB88-vdW and 0.16 (18%) in RPBE. On average rev-vdW-DF2 put the 7 from the gas 0.56 eV (77%) too low, the 5 splittings on the surface 0.29 eV (31%) too low and the 3 recombinations 0.28 eV (22%) too high. In rev-vdW-DF2, 29 differences between them of over 0.2 eV (0.87 on average) were 58% off, and 86% had the right sign. So rev-vdW-DF2 missed our pass mark (0.2 eV and 25%, with differences under 50% off and 85% right in sign). RPBE met it. Trends between faces are barely tested. No measured case had a halogen, a precursor or a large ligand, or was on Mo or a silicide.", "In all 26 whole reactions that were checked against tabulated enthalpies (of metal halides, carbonyls and RuO₄), all four methods put the way from the gaseous precursor to the film too far uphill, by a mean 1.6 to 1.9 eV a molecule (47% to 57% of the mean size). Their spread doesn't show this error, and how it's shared among the steps is unknown.", "A random 162 steps were searched again on PET-MAD alone, about three times as hard and from another seed. In rev-vdW-DF2 its top was over 0.1 eV lower (about 14% of a typical barrier) in 24, and that much higher in 11. Only 10 of the lower ones were converged saddles that lead to the products, and those were at most 0.5 eV lower.", "As a test of the program alone, VASP made r²SCAN+rVV10 single points on the same structures for 1099 steps of smaller fragments without spin. Its barriers differed from our DFT code's by a mean 0.004 eV (0.6% of their mean size), and by at most 0.03."], "outcome": "The top is a saddle that was converged on DFT's forces, with a negative curvature along its mode. DFT relaxations from its two sides gave the structures before and after it. Those could stop at 0.05 eV/Å, so either may be a shelf and no true minimum.", "top_above_the_reactants_eV": {"rev-vdW-DF2": 0.39, "r²SCAN+rVV10": 0.38, "optB88-vdW": 0.33, "RPBE": 0.19, "range": "0.20 eV, 62% of their mean size (0.06 eV without RPBE)"}, "reaction_energy_eV": {"rev-vdW-DF2": -0.3, "r²SCAN+rVV10": -0.36, "optB88-vdW": -0.16, "RPBE": 0.03, "range": "0.39 eV, 184% of their mean size (0.20 eV without RPBE)", "signs": "too near zero to tell"}, "rates": {"about": "By transition-state theory, at kT/h over the highest in free energy of the top and the two sides, with no tunnelling, diffusion or count of equivalent paths. Where two fragments meet, a constant is per site, and is to be multiplied by both coverages. The adsorbate's atoms vibrate harmonically on a rigid slab, with imaginary modes and those under 50 cm⁻¹ raised to that, which understates the entropy of what is loosely bound.", "°C": [200, 300, 400], "forward": {"rev-vdW-DF2_zero_point_change_to_the_top_eV": -0.01, "rev-vdW-DF2_prefactor_over_the_top_at_300_°C_per_s": "1.9e+13", "log10_rate_constant_per_s": {"rev-vdW-DF2": [9.1, 9.9, 10.4], "r²SCAN+rVV10": [9.3, 10.0, 10.5], "optB88-vdW": [9.8, 10.4, 10.9], "RPBE": [11.3, 11.7, 11.9], "range": [2.2, 1.8, 1.5], "range_without_RPBE": [0.7, 0.5, 0.5]}}, "backward": {"rev-vdW-DF2_zero_point_change_to_the_top_eV": 0.02, "rev-vdW-DF2_prefactor_over_the_top_at_300_°C_per_s": "1.0e+14", "log10_rate_constant_per_s": {"rev-vdW-DF2": [6.4, 7.8, 8.7], "r²SCAN+rVV10": [5.9, 7.3, 8.3], "optB88-vdW": [8.5, 9.5, 10.2], "RPBE": [12.1, 12.5, 12.7], "range": [6.2, 5.2, 4.4], "range_without_RPBE": [2.6, 2.2, 1.9]}}}, "in_rev-vdW-DF2": {"apart": {"Ru(Me-amd)(CO)2*": "Ru to 4 Ru; N to 1 Ru (×2); C to 1 Ru (×3)", "Ru(Me-amd)(CO)*": "Ru to 4 Ru; N to 1 Ru; C to 1 Ru; N to 2 Ru; C to 3 Ru; O to 1 Ru", "CO*": "C to 4 Ru"}, "along_the_path": {"before": {"eV_against_the_top_on_the_structures_mesh": -0.26, "parting_Ru1–C17_Å": 2.06, "bonded": "Ru to 4 Ru; N to 1 Ru; C to 1 Ru (×2); N to 2 Ru"}, "top": {"eV_against_the_top_on_the_structures_mesh": 0.0, "parting_Ru1–C17_Å": 3.13, "bonded": "Ru to 4 Ru; N to 1 Ru; C to 1 Ru (×2); N to 2 Ru"}, "after": {"eV_against_the_top_on_the_structures_mesh": -0.12, "parting_Ru1–C17_Å": 3.76, "bonded": "Ru to 4 Ru; N to 1 Ru; C to 1 Ru; N to 2 Ru; C to 3 Ru"}}, "at_the_top": {"bonds_to_the_slab_Å": {"Ru1–Ru(s)": [2.37, 2.61, 2.68, 2.95], "N6–Ru(s)": [2.12], "C7–Ru(s)": [2.2], "N12–Ru(s)": [2.1, 2.13], "C17–Ru(s)": [1.88]}, "own_bonds_Å": {"Ru1–N6": 2.13, "C2–N6": 1.47, "N6–C7": 1.43, "C7–C8": 1.51, "C7–N12": 1.4, "N12–C13": 1.47, "C17–O18": 1.17, "Ru1–C19": 1.88, "C19–O20": 1.16}, "bader_charge_e": -0.74, "bader_charges_e": {"Ru1": 0.39, "C2": 0.29, "N6": -0.97, "C7": 0.61, "C8": 0.03, "N12": -1.02, "C13": 0.31, "C17": 0.79, "O18": -1.12, "C19": 0.85, "O20": -1.11}, "work_function_eV": {"clean": 5.2, "with_it": 4.75}, "d_band_centre_of_the_bonded_atoms_when_clean_eV": -1.37, "largest_move_of_a_slab_atom_Å": 0.21, "wavenumbers_cm-1": "43i 27 45 60 75 108 123 129 143 162 168 187 253 261 272 306 311 316 348 355 377 398 416 429 436 469 477 541 582 741 905 994 1000 1059 1062 1070 1076 1113 1203 1271 1353 1374 1386 1396 1397 1406 1412 1429 1451 1874 1925 2826 2892 2901 2909 2955 2983 2991 3020 3051", "structure_Å": "Ru1 0.00 0.00 1.64; C2 1.62 2.16 2.64; H3 1.75 2.00 3.72; H4 2.27 3.00 2.31; H5 0.58 2.47 2.45; N6 1.90 0.93 1.89; C7 3.21 0.40 2.09; C8 4.05 0.96 3.22; H9 4.07 2.05 3.18; H10 3.65 0.65 4.20; H11 5.08 0.61 3.14; N12 3.44 -0.92 1.68; C13 4.19 -1.80 2.58; H14 5.20 -1.43 2.81; H15 4.29 -2.79 2.11; H16 3.61 -1.93 3.52; C17 -3.12 0.04 1.85; O18 -3.59 -0.07 2.91; C19 -0.41 -1.17 3.05; O20 -0.65 -1.95 3.88; Ru(s) -0.24 -1.40 -0.26; Ru(s) 1.64 0.84 -0.22; Ru(s) -0.49 2.42 0.02; Ru(s) -2.24 0.30 0.20; Ru(s) 4.23 0.33 0.14; Ru(s) 2.37 -1.78 0.10"}}, "notes": ["Whatever has over nine atoms other than H is in a wider cell than the rest. Each energy is taken against its own cell's clean slab."], "run_times": ["a search for a fragment's poses with the learned potential PET-MAD (116 atoms): 1,144 s on 16 vCPUs (AMD EPYC).", "a search for a step's saddles with the learned potential PET-MAD (116 atoms): 942 s on 16 vCPUs (AMD EPYC).", "rev-vdW-DF2 search for a saddle and its ends in our DFT code, with the learned potential PET-MAD choosing the steps, 2 runs (116 atoms): 940 to 4,064 s each on 16 vCPUs (AMD EPYC, Intel Xeon).", "rev-vdW-DF2 relaxation of a slab in our DFT code (96 atoms): 107 s on 16 vCPUs (Intel Xeon).", "rev-vdW-DF2 single point on a slab in our DFT code, with a search for lower electronic states, 3 runs (96 to 116 atoms): 80 to 923 s each on 16 vCPUs (AMD EPYC, Intel Xeon).", "r²SCAN+rVV10 single point on a slab in our DFT code, with a search for lower electronic states, 2 runs (96 to 116 atoms): 328 to 357 s each on 16 vCPUs (Intel Xeon).", "optB88-vdW single point on a slab in our DFT code, with a search for lower electronic states, 2 runs (96 to 116 atoms): 49 to 104 s each on 16 vCPUs (AMD EPYC, Intel Xeon).", "RPBE single point on a slab in our DFT code, with a search for lower electronic states, 2 runs (96 to 116 atoms): 49 to 66 s each on 16 vCPUs (AMD EPYC, Intel Xeon).", "searches for saddles and their ends with a learned potential, and not DFT (116 atoms): 25 s on one shared H100.", "rev-vdW-DF2 force constants of an adsorbate by finite differences in our DFT code, 4 runs (116 atoms): 1,351 to 3,372 s each on 16 vCPUs (Intel Xeon)."]}